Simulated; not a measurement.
{"formula": "Mg2ZrO4", "space_group": "C2/m", "property": "Seebeck coefficient against doping and temperature", "of": {"carriers": "holes"}, "method": {"name": "Boltzmann equation at a constant relaxation time, on HSE06's bands with spin–orbit coupling, as our own script fitted them to its levels and r²SCAN's", "program": "The DFT code and BoltzTraP2 26.3.1", "known_error": "In our only tests with gaps over 1 eV in r²SCAN, on three oxides and TiCoSb, whose gaps reach 2.2 eV, it fell short of all 14 measured coefficients, typically by a third."}, "notes": ["BoltzTraP2 interpolated the bands from 360 k-points that symmetry leaves distinct, and misses further points near the edges by about 1 meV.", "Each mass is that of one parabolic band with as many holes and the same conductivity or Seebeck coefficient.", "The values without an axis are for grains of all orientations side by side. In so low a symmetry the axes are the conductivity's principal ones, which are found anew at each doping and temperature.", "While one sign of carrier conducts, the coefficient depends on how the relaxation time changes with energy, and not on its length. The second set of values has scattering in proportion to the density of states, which in doped crystals missed measurements by more, nearly always falling short, and sometimes had the wrong sign.", "Doping only moves the Fermi level in the static crystal's bands, which is crude at 10²¹ per cm³. Phonon drag and polarons are left out, and whether the crystal can be so doped or so heated isn't calculated.", "The remaining notes are on the crystal's structure and ground state.", "The gap in r²SCAN is typically 20 to 30% too narrow, by our tests."], "values": {"net_doping_per_cm3": [1e+18, 1e+19, 1e+20, 1e+21], "seebeck_coefficient_microvolt_per_K": {"300 K": [568, 371, 189, 95], "600 K": [721, 524, 333, 185], "900 K": [817, 619, 423, 244]}, "seebeck_coefficient_with_scattering_by_density_of_states_microvolt_per_K": {"300 K": [498, 301, 120, -3], "600 K": [606, 408, 215, 53], "900 K": [687, 489, 293, 115]}, "seebeck_coefficient_by_axis_microvolt_per_K": {"best conducting": {"300 K": [564, 368, 185, 92], "600 K": [717, 519, 329, 184], "900 K": [814, 616, 420, 242]}, "second": {"300 K": [577, 380, 198, 93], "600 K": [723, 525, 333, 178], "900 K": [814, 616, 420, 240]}, "third": {"300 K": [580, 384, 205, 128], "600 K": [762, 564, 373, 218], "900 K": [852, 654, 457, 272]}}, "conductivity_over_relaxation_time_1e18_per_ohm_m_s": {"300 K": [0.023, 0.22, 2.1, 14], "600 K": [0.016, 0.16, 1.5, 12], "900 K": [0.011, 0.11, 1.1, 10]}, "conductivity_over_relaxation_time_by_axis_1e18_per_ohm_m_s": {"best conducting": {"300 K": [0.049, 0.49, 4.5, 29], "600 K": [0.033, 0.32, 3.1, 25], "900 K": [0.023, 0.23, 2.3, 21]}, "second": {"300 K": [0.015, 0.15, 1.4, 11], "600 K": [0.011, 0.11, 1.1, 9.0], "900 K": [0.0081, 0.081, 0.8, 7.2]}, "third": {"300 K": [0.0036, 0.036, 0.34, 3.0], "600 K": [0.0031, 0.031, 0.31, 2.9], "900 K": [0.0027, 0.027, 0.27, 2.6]}}, "fermi_level_below_the_valence_band_top_eV": {"300 K": [-0.11, -0.05, 0.02, 0.14], "600 K": [-0.29, -0.17, -0.05, 0.1], "900 K": [-0.52, -0.34, -0.16, 0.03]}, "conductivity_mass_in_electron_masses": {"300 K": [1.2, 1.3, 1.3, 2.0], "600 K": [1.8, 1.8, 1.9, 2.3], "900 K": [2.5, 2.5, 2.5, 2.8]}, "seebeck_mass_in_electron_masses": {"300 K": [1.8, 1.8, 1.9, 3.4], "600 K": [2.9, 2.9, 3.1, 4.2], "900 K": [4.1, 4.1, 4.2, 4.6]}, "highest_power_factor_over_relaxation_time_1e10_W_per_m_K2_s": {"300 K": 13, "600 K": 42, "900 K": 61}, "doping_at_that_power_factor_per_cm3": {"300 K": 1e+21, "600 K": 1e+21, "900 K": 1e+21}, "seebeck_coefficient_at_that_power_factor_microvolt_per_K": {"300 K": 95, "600 K": 185, "900 K": 244}, "with_a_coefficient_of_at_least_100_microvolt_per_K": {"highest_power_factor_over_relaxation_time_1e10_W_per_m_K2_s": {"300 K": 10}, "doping_at_that_power_factor_per_cm3": {"300 K": 6e+20}, "seebeck_coefficient_at_that_power_factor_microvolt_per_K": {"300 K": 100}}, "gap_of_these_bands_eV": 5.56}, "structure": {"cell": {"a": 10.951, "b": 3.334, "c": 5.15, "beta": 106.15}, "sites": [["Mg", "4i", 0.3546, 0, 0.4812], ["Zr", "2a", 0, 0, 0], ["O", "4i", 0.1634, 0, 0.3231], ["O", "4i", 0.4485, 0, 0.2081]], "relaxed_in": "r²SCAN", "starting_structure": "a calculated one from the Alexandria database"}, "ground_state": {"method": "r²SCAN", "program": "dft", "energy_above_hull_meV_per_atom": 97, "magnetic_order": "none"}, "notes_on_the_results": {"notes": ["The bands are r²SCAN's, corrected by a fit to HSE06's own levels at 73 k-points. Near the edges the fit misses a point that is left out of it by about 1 meV, on average.", "The bands have a gap of 5.56 eV, against a gap of 4.48 eV in r²SCAN with spin–orbit coupling.", "Within 0.3 eV of their top, the valence bands have maxima at Γ (one valley) and at a point near k = (0.88, 0.38, 0.06) (2 valleys, 0.19 eV lower). Here k is in the reciprocal axes of the conventional cell. Valleys with a barrier of under 15 meV between them count as one.", "The highest power factor is sought among the dopings of 10¹⁷ to 10²¹ per cm³ that give the coefficient the carriers' own sign, and leave the Fermi level within 0.5 eV of the gap. At 300, 600 and 900 K it is still rising at one of those limits. At 300 K its coefficient is under 100 μV/K in size, so the carriers' own conduction of heat would leave a poor thermoelectric."]}, "run_times": {"this_property": ["r²SCAN+SOC single point with band energies, 5 runs (7 atoms, 120 k-points): from 6 s (bands at 25 k-points) to 15 s (bands at 217 k-points) on 16 vCPUs (AMD EPYC), summing to 45 s.", "r²SCAN+SOC single point with band energies (7 atoms, 120 k-points, bands at 13 k-points): 10 s on 4 vCPUs (AMD EPYC).", "Gaussian-process model of a hybrid's correction to the bands, 3 runs: 2 s each on 4 vCPUs (AMD EPYC), summing to 6 s.", "HSE06+SOC single point with band energies, 2 runs (7 atoms, 72 k-points, light settings): 30 s (bands at 20 k-points) and 33 s (bands at 28 k-points) on 16 vCPUs (AMD EPYC).", "BoltzTraP2, band interpolation and Boltzmann transport (7 atoms, 7 bands, 360 irreducible k-points): 8 s on 4 vCPUs (AMD EPYC).", "BoltzTraP2, band interpolation and search for valleys (7 atoms, 7 bands, 360 irreducible k-points): 5 s on 4 vCPUs (AMD EPYC).", "Together these used 31 vCPU-minutes."]}}